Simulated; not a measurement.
{"formula": "Sc3TiCu2", "space_group": "P4mm", "property": "a calculation that gave no result", "of": {"calculation": "magnetocrystalline anisotropy", "settings": {"functional": "r2SCAN", "self-consistent": false}}, "method": {"name": "magnetocrystalline anisotropy, for the crystal as relaxed in r²SCAN", "program": "dft"}, "notes": ["The remaining notes are on the crystal's structure and ground state.", "r²SCAN can give a metal moments that are too large, or that the real one lacks, and can choose the wrong order."], "structure": {"cell": {"a": 3.168, "c": 11.174}, "sites": [["Sc", "1a", 0, 0, 0], ["Sc", "1a", 0, 0, 0.296], ["Sc", "1b", 0.5, 0.5, 0.5287], ["Ti", "1b", 0.5, 0.5, 0.8068], ["Cu", "1a", 0, 0, 0.6851], ["Cu", "1b", 0.5, 0.5, 0.146]], "relaxed_in": "r²SCAN", "starting_structure": "a calculated one from the Open Quantum Materials Database"}, "ground_state": {"method": "r²SCAN", "program": "dft", "energy_above_hull_meV_per_atom": 104, "magnetic_order": "ferromagnetic"}, "notes_on_the_results": {"notes": ["The anisotropy is not settled, since the spins' response to spin–orbit coupling could not be solved."]}, "run_times": {"this_calculation": ["r²SCAN single point with force-theorem magnetic anisotropy, stopped by an error (6 atoms, 432 k-points, spin-polarised): 89 s on 16 vCPUs (Intel Xeon)."]}}